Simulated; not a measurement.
{"formula": "C17H20F2N4O3S", "space_group": "P1", "property": "band gap under pressure", "method": {"name": "r²SCAN+rVV10, from cells of slightly less and more volume with the shape and atoms relaxed, at 0 K", "program": "dft", "known_error": "In our tests of r²SCAN on nine mostly stiff crystals without moments, the gap's dE/d ln V was on average 1.0 eV from the measured one and its dE/dP 7 meV per GPa, though a soft crystal's error per GPa can be many times that."}, "notes": ["Its molecules, chains or layers are only weakly bound to one another, so the modulus, and any slope per GPa, is rough.", "The remaining notes are on the crystal's structure and ground state.", "In a crystal of molecules, the gap in r²SCAN+rVV10 was typically 35 to 45% narrower than by G₀W₀ in our tests."], "caution": "Some of these results are doubtful; see the notes after them.", "values": {"gap_slope_with_pressure_meV_per_GPa": -71.4, "gap_slope_with_log_volume_eV": 0.93, "least_direct_gap_slope_with_log_volume_eV": 0.58, "hydrostatic_bulk_modulus_GPa": 13.1}, "structure": {"cell": {"a": 5.895, "b": 6.609, "c": 11.601, "alpha": 90.75, "beta": 87.62, "gamma": 66.5}, "sites": [["C", "1a", 0, 0, 0], ["C", "1a", 0.014, 0.6205, 0.1362], ["C", "1a", 0.0721, 0.2619, 0.2635], ["C", "1a", 0.0976, 0.2699, 0.7395], ["C", "1a", 0.123, 0.4075, 0.1954], ["C", "1a", 0.1611, 0.5208, 0.6019], ["C", "1a", 0.1668, 0.14, 0.8471], ["C", "1a", 0.1949, 0.7652, 0.9807], ["C", "1a", 0.2129, 0.4064, 0.703], ["C", "1a", 0.3771, 0.3036, 0.1646], ["C", "1a", 0.3774, 0.9102, 0.8202], ["C", "1a", 0.4303, 0.7782, 0.9293], ["C", "1a", 0.4556, 0.4371, 0.083], ["C", "1a", 0.4893, 0.958, 0.4728], ["C", "1a", 0.8731, 0.3613, 0.5666], ["C", "1a", 0.9247, 0.2473, 0.6677], ["C", "1a", 0.9881, 0.4976, 0.5311], ["H", "1a", 0.0631, 0.088, 0.0636], ["H", "1a", 0.124, 0.6817, 0.9167], ["H", "1a", 0.2308, 0.2288, 0.9103], ["H", "1a", 0.2567, 0.6246, 0.5776], ["H", "1a", 0.3055, 0.8281, 0.7573], ["H", "1a", 0.3532, 0.1154, 0.5074], ["H", "1a", 0.4949, 0.3584, -0.0041], ["H", "1a", 0.5017, 0.8586, 0.9936], ["H", "1a", 0.5338, 0.8307, 0.5372], ["H", "1a", 0.5746, 0.6149, 0.9078], ["H", "1a", 0.5709, 0.006, 0.699], ["H", "1a", 0.6212, 0.4594, 0.1078], ["H", "1a", 0.6573, -0.0268, 0.4396], ["H", "1a", 0.683, 0.9852, 0.8264], ["H", "1a", 0.8316, 0.1417, 0.6916], ["H", "1a", 0.8227, 1.0017, 0.0323], ["H", "1a", 0.8981, 0.6084, 0.066], ["H", "1a", 0.8985, 0.7606, 0.1923], ["H", "1a", 0.9063, 0.2624, 0.3065], ["H", "1a", 0.9479, 0.5805, 0.45], ["O", "1a", 0.1253, 0.8707, 0.3947], ["O", "1a", 0.5509, 0.6781, 0.3031], ["O", "1a", 0.9523, 0.1159, 0.8947], ["N", "1a", 0.2369, 0.6502, 0.0888], ["N", "1a", 0.2952, 0.0805, 0.2673], ["N", "1a", 0.4872, 0.1068, 0.208], ["N", "1a", 0.606, 0.9138, 0.7705], ["S", "1a", 0.3617, 0.869, 0.358], ["F", "1a", 0.3875, 0.4267, 0.7689], ["F", "1a", 0.7028, 0.3372, 0.4993]], "relaxed_in": "r²SCAN+rVV10", "starting_structure": "a measured one from the Crystallography Open Database"}, "ground_state": {"method": "r²SCAN+rVV10", "program": "dft", "energy_above_hull_meV_per_atom": 305, "band_gap_eV": 3.18, "magnetic_order": "none"}, "notes_on_the_results": {"notes": ["With 2% less and more volume (steps of 0.02 in ln V), and the shape and atoms relaxed, the pressure changes by +0.29 and −0.24 GPa, which is a bulk modulus of 13.1 GPa. Each 1% of volume changes a by 0.50%, b by 0.29% and c by 0.25%, and the angles too.", "The r²SCAN+rVV10 gap changes by −19 meV when squeezed and by +18 meV when stretched, so dE/d ln V is 0.93 eV and dE/dP is −71.4 meV per GPa.", "The least direct gap changes by −12 meV when squeezed and by +12 meV when stretched, so its dE/d ln V is 0.58 eV and its dE/dP is −44.5 meV per GPa.", "A slope of under 1 eV in the volume is within the method's error, so even its sign is unsure.", "The remaining notes are on the crystal's structure and ground state.", "Its volume ends 6% smaller than in the measured structure from which it began. The calculation leaves out thermal and zero-point expansion."]}, "run_times": {"this_property": ["r²SCAN+rVV10 relaxation in a fixed cell, 11 runs (47 atoms, 120 k-points): from 40 s (2 steps) to 2.7 min (11 steps) on 16 vCPUs, summing to 18 min.", "r²SCAN+rVV10 single point with band energies, 3 runs (47 atoms, 24 k-points, bands at 62 k-points): 21 to 32 s each on 16 vCPUs, summing to 81 s.", "Together these used 5.1 vCPU-hours."]}}